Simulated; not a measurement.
{"formula": "Rb2LiCoH6", "space_group": "P-3m1", "property": "refractive index and optical absorption", "method": {"name": "r²SCAN by independent particles, moved to HSE06's gap, without excitons, local fields, phonons or spin–orbit coupling", "program": "dft"}, "notes": ["The onsets share the error of HSE06's gap. In our tests on eight compounds of Cr, Fe, Co or Ni without moments, HSE06's gap was always wider than the measured one, by 0.5 to 2.3 eV, about as much as it lay above plain r²SCAN's.", "The remaining notes are on the crystal's structure and ground state.", "The gap in r²SCAN is typically 20 to 30% too narrow, by our tests."], "caution": "Some of these results are doubtful; see the notes after them.", "structure": {"cell": {"a": 5.834, "c": 4.711}, "sites": [["Rb", "2d", "1/3", "2/3", 0.2555], ["Li", "1a", 0, 0, 0], ["Co", "1b", 0, 0, 0.5], ["H", "6i", 0.1261, 0.8739, 0.6907]], "relaxed_in": "r²SCAN", "starting_structure": "a calculated one, made by putting other elements into a structure from the Materials Project or the Crystallography Open Database and relaxing it with the learned potential PET-OMat"}, "values": {"refractive_index_at_long_wavelengths": 1.68, "electronic_permittivity": 2.82, "refractive_index_at_589_nm": 1.71, "refractive_index_at_589_nm_by_polarisation": {"across c": 1.69, "along c": 1.73}, "birefringence_at_long_wavelengths": 0.03, "birefringence_at_589_nm": 0.036, "abbe_number": 34, "onset_of_direct_absorption_at_1_per_μm_eV": 4.82, "onset_above_band_gap_eV": 0.17, "onset_of_direct_absorption_at_10_per_μm_eV": 6.46, "direct_absorption_at_589_nm_per_μm": 0, "efficiency_of_an_ideal_solar_cell_0.5_μm_thick_by_direct_absorption_percent": 0.0}, "ground_state": {"method": "r²SCAN", "program": "dft", "energy_above_hull_meV_per_atom": 0, "magnetic_order": "none"}, "notes_on_the_results": {"notes": ["The shift to HSE06's gap, of 1.95 eV, is probably set by d or f levels. It would then be false for the other transitions, and this spectrum far from the real one.", "Every transition is moved up by 1.95 eV, which makes the least direct gap 4.69 eV, as in HSE06. The band gap in HSE06 is 4.65 eV, and without phonons nothing is absorbed between the two.", "The transition across r²SCAN's least direct gap, at L, is forbidden or nearly so: its Kane energy 2|p|²/m is under 0.01 eV. The first transition at that point whose mean Kane energy is 1 eV or more lies 1.78 eV higher.", "Some polarisation reaches 1 per μm at 4.79 eV, and at 4.99 eV all of them do, a spread of 0.21 eV. By axis, it is first reached at 4.99 eV across c and 4.79 eV along c.", "Up to 12 eV, the mean ε₂, smoothed by 0.1 eV, has 6 peaks, of which the lowest in energy and the most prominent are 0.26 at 5.0 eV, 5.5 at 6.8 eV, 2.5 at 9.1 eV and 2.5 at 11.1 eV.", "If this gap lies between the filled and the empty d levels of Co, HSE06 may overstate it, since in pyrite it sets such levels over 1 eV farther apart than GW does (Zhang and Jiang, 2021, Front. Chem. 9, 747972). The onsets would then be too high, and the index too low."], "on_the_method": {"known_error": "In our test on pyrite, in which so large a shift was set by d levels, this method put the edge of absorption over 1 eV too high."}}, "run_times": {"this_property": ["HSE06 single point with band energies (10 atoms, 80 k-points, bands at 4 k-points): 7 s on 16 vCPUs (AMD EPYC).", "r²SCAN single point with independent-particle optics (10 atoms, 150 k-points, 58 bands, k·p interpolation between the k-points): 29 s on 4 vCPUs (Intel Xeon).", "r²SCAN single point with independent-particle optics (10 atoms, 150 k-points, 1 k-point for the optics, 22 empty bands): 8 s on 4 vCPUs (Intel Xeon).", "Together these used 4.3 vCPU-minutes."]}}